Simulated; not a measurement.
{"formula": "PrGeBO5", "space_group": "P3_1", "property": "second-order optical susceptibility", "method": {"name": "r²SCAN perturbation theory to third order, for the electrons at low frequency with the ions held", "program": "Our DFT code, with our own scripts for the figures over directions", "known_error": "In our tests on 17 crystals with gaps over 1.5 eV in r²SCAN, a main entry was typically 15% from the one measured with infrared light and at worst 3 times it, in NaNO₂, and small entries were far rougher."}, "notes": ["The response has local fields but no excitons, and keeps r²SCAN's own gap, which is about 4.8 eV on its k-mesh, though a mesh can miss the band edges.", "d is half of χ⁽²⁾, in Voigt's notation with x along a and z along c. Symmetry, and Kleinman's at low frequency, gives the entries that aren't listed, and all change sign in the inverted crystal.", "A powder's d is Kurtz and Perry's root mean square over orientations, which ignores phase matching. The largest d is a size, without its sign.", "The tests that give the known error had no compound of Pr.", "The remaining notes are on the crystal's structure and ground state.", "Pr is calculated as trivalent, with its 4f electrons held in the core, so their moment and levels are left out. Its PAW file is pslibrary's, regenerated with an added f projector that was set by agreement with VASP.", "Pr's filled 4f level can really lie above the anions' bands, and narrow the gap greatly.", "The gap in r²SCAN is usually too narrow, unless a real 4f level lies inside it."], "structure": {"cell": {"a": 6.983, "c": 6.802}, "sites": [["Pr", "3a", 0.0021, 0.4156, 0], ["Ge", "3a", 0.4226, 0.0066, 0.1673], ["B", "3a", 0.0163, 0.8996, 0.9697], ["O", "3a", 0.02, 0.0646, 0.1019], ["O", "3a", 0.138, 0.6126, 0.6762], ["O", "3a", 0.1564, 0.3508, 0.3439], ["O", "3a", 0.3259, 0.1411, 0.3278], ["O", "3a", 0.5474, 0.3892, 0.6535]], "relaxed_in": "r²SCAN", "starting_structure": "a calculated one from the Materials Project"}, "values": {"powder_d_pm_per_V": 1.02, "largest_d_with_pump_and_harmonic_polarised_alike_pm_per_V": 1.48, "light_polarised_for_that_d": "at θ = 72° from z and φ = −10° from x", "d_pm_per_V": {"d11": 1.01, "d33": -1.01, "d31": 0.61, "d22": 0.58}, "refractive_indices_for_light_polarised": {"across c": 1.836, "along c": 1.885}, "miller_ratio_pm_per_V": 0.071}, "ground_state": {"method": "r²SCAN", "program": "our DFT code", "energy_above_hull_meV_per_atom": 0, "magnetic_order_without_4f_moments": "none"}, "notes_on_the_results": {"notes": ["Miller's ratio is the powder's d over the cube of the mean linear susceptibility. The run bounds its own numerical error at 0.01 pm/V in an entry of d."]}, "run_times": {"this_property": ["Our DFT code, r²SCAN DFPT Raman tensors and χ⁽²⁾ with their ground state (24 atoms, 3×3×3 k-mesh, 4×4×4 k-mesh for the field's response in a reduced basis): 34 min on 16 vCPUs (Intel Xeon)."]}}